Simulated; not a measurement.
{"formula": "PrPd2Si", "space_group": "Pnma", "property": "plasma frequency and Fermi velocity", "method": {"name": "r²SCAN", "program": "Our DFT code and BoltzTraP2 26.3.1", "known_error": "In our tests on 28 metals, its plasma frequencies missed the measured ones by 13% in the median and were mostly too high, most of all in the magnets Fe and FeSn, at 1.7 and 2.6 times the measured."}, "notes": ["BoltzTraP2 interpolated the bands from 777 irreducible k-points. The sums over the Fermi surface are at 300 K, without spin–orbit coupling. The plasma frequency is Drude's, unscreened. All electrons are taken to have one mean free path λ, which isn't calculated. Correlations that make electrons heavier are left out.", "The remaining notes are on the crystal's structure and ground state.", "Pr is calculated as trivalent, with its 4f electrons held in the core, so their moment and levels are left out. Its PAW file is pslibrary's, regenerated with an added f projector that was set by agreement with VASP."], "structure": {"cell": {"a": 7.606, "b": 6.905, "c": 5.72}, "sites": [["Pr", "4c", 0.0312, 0.25, 0.1461], ["Pd", "8d", 0.1728, 0.0527, 0.5925], ["Si", "4c", 0.3736, 0.25, 0.8506]], "relaxed_in": "r²SCAN", "starting_structure": "a calculated one from the Materials Project"}, "values": {"plasma_frequency_eV": 2.35, "rms_fermi_velocity_1e5_m_per_s": 3.12, "resistivity_times_mean_free_path_1e-16_ohm_m2": 29.7, "lowest_plasma_frequency_eV": 1.7, "highest_plasma_frequency_eV": 2.62, "resistivity_times_mean_free_path_along_best_axis_1e-16_ohm_m2": 23.9, "resistivity_times_mean_free_path_along_worst_axis_1e-16_ohm_m2": 57.7}, "ground_state": {"method": "r²SCAN", "program": "our DFT code", "energy_above_hull_meV_per_atom": 3, "magnetic_order_without_4f_moments": "none"}, "notes_on_the_results": {"notes": ["The plasma frequency is 2.62 eV along b, 2.62 along a and 1.70 along c, with a root mean square of 2.35. On their own k-mesh, these sums have 0.41 states per eV and atom at the Fermi level.", "The resistivity times λ is 23.9 × 10⁻¹⁶ Ω m² along a, 24.0 along b and 57.7 along c, with a harmonic mean of 29.7."]}, "run_times": {"this_property": ["Our DFT code, r²SCAN single point with band energies, 7 runs (16 atoms, 160 k-points): from 18 s (bands at 54 k-points) to 54 s (bands at 777 k-points) on 16 vCPUs (AMD EPYC), summing to 3.5 min.", "BoltzTraP2, band interpolation and Boltzmann transport, 4 runs (16 atoms): from 2 s (7 bands, 128 irreducible k-points) to 5 s (7 bands, 777 irreducible k-points) on 4 vCPUs (AMD EPYC), summing to 13 s.", "Together these used 57 vCPU-minutes."]}}